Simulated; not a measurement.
{"formula": "Cs2TeCl6", "space_group": "Fm-3m", "property": "Bader charges", "method": {"name": "r²SCAN+rVV10, with Bader's analysis of the density", "program": "our DFT code", "known_error": "In our tests on over 100 crystals, our DFT code's and VASP's mean charges of an element differed by 0.01 e in the median, and by about 0.3 e at most, in perchlorates, where our DFT code's match a calculation with all the electrons."}, "notes": ["A Bader charge is not an oxidation state: in a salt it's usually smaller, and in an alloy it also counts how the atoms share the space.", "Our own script averages the atoms' charges, and gives any maximum of the density on a bond between two like atoms of a non-metal or metalloid to those atoms.", "The values leave out spin–orbit coupling.", "The remaining notes are on the crystal's structure and ground state.", "The gap of a halide in r²SCAN+rVV10 is typically 25 to 35% too narrow, by our tests.", "With spin–orbit coupling a gap in r²SCAN+rVV10 is usually too narrow, so it needn't be nearer the real one than the gap without."], "values": {"mean_charges_e": {"Cs": 0.88, "Te": 1.82, "Cl": -0.6}, "mean_basin_volumes_Å3": {"Cs": 36.4, "Te": 16.8, "Cl": 31.5}}, "structure": {"cell": {"a": 10.37}, "sites": [["Cs", "8c", 0.25, 0.25, 0.25], ["Te", "4a", 0, 0, 0], ["Cl", "24e", 0.2462, 0, 0]], "relaxed_in": "r²SCAN+rVV10", "starting_structure": "a measured one from the Crystallography Open Database"}, "ground_state": {"method": "r²SCAN+rVV10", "program": "our DFT code", "energy_above_hull_meV_per_atom": 0, "magnetic_order": "none"}, "run_times": {"this_property": ["Our DFT code, r²SCAN+rVV10 single point with Bader charges (9 atoms, 5×5×5 k-mesh): 10 s on 4 vCPUs (AMD EPYC)."]}}